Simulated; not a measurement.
{"formula": "Cs3YNp2Se6", "space_group": "C2/m", "property": "magnetic ground state among collinear orders", "method": {"name": "r²SCAN+rVV10", "program": "dft", "known_error": "On compounds of Ce, Yb and the actinides in our tests, it told rightly whether a magnet has a net moment or is an antiferromagnet in 29 of 41, and gave moments to 30 of 43 that have no magnetic order."}, "notes": ["The moments are spins alone, and a site's is that within a sphere whose radius is about 0.4 of its atom's shortest bond.", "The values with spin–orbit coupling rest on a further run, with no atom moved and the spins started along c. All the others leave it out. A small change in an actinide's spin doesn't show that the coupling matters little.", "A partly filled 5f shell has several states in r²SCAN, and a calculation can end in one that is up to 0.1 eV per atom above the lowest, with another gap and another ranking of the magnetic orders.", "The moments on neptunium are the spins alone, without the orbital moment, which opposes the spin and is usually as large or larger. The real moments on neptunium, and their order, may be quite different, or they may vanish.", "r²SCAN puts the filled 5f levels of neptunium too high and the empty ones too low, so the real gap may be much wider than r²SCAN's.", "With spin–orbit coupling a gap in r²SCAN+rVV10 is usually too narrow, so it needn't be nearer the real one than the gap without."], "structure": {"cell": {"a": 7.446, "b": 12.906, "c": 8.692, "beta": 106.71}, "sites": [["Cs", "2a", 0, 0, 0], ["Cs", "4g", 0, 0.3321, 0], ["Y", "2d", 0, 0.5, 0.5], ["Np", "4h", 0, 0.1663, 0.5], ["Se", "4i", 0.2361, 0, 0.6899], ["Se", "8j", 0.2264, 0.3367, 0.6891]], "relaxed_in": "r²SCAN+rVV10", "starting_structure": "a calculated one from the Alexandria database"}, "values": {"magnetic_order": "ferromagnetic", "kind_of_order_is_decided_in_this_method": null, "net_moment_μB_per_formula_unit": 8.0, "magnetisation_T": 0.23, "site_moments_μB": {"Np": 3.75}, "with_spin_orbit": {"sizes_of_spin_moments_μB": {"Np": 3.61}, "net_spin_moment_μB_per_formula_unit": 7.76}, "without_it_on_the_same_k_points": {"sizes_of_spin_moments_μB": {"Np": 3.75}, "net_spin_moment_μB_per_formula_unit": 8.0}, "list_of_orders": null}, "ground_state": {"method": "r²SCAN+rVV10", "program": "dft", "energy_above_hull_meV_per_atom": 2}, "notes_on_the_results": {"notes": ["This is the lowest state found from 12 collinear starts. The gap depends on the magnetic order: on the k-points of the final runs in r²SCAN+rVV10, an order with opposed spins has a gap about 0.3 eV wider than the given order's.", "The runs that ranked the magnetic orders may have filled the f orbitals differently, so their differences in energy aren't given.", "A run with spin–orbit coupling can settle in several states, so it was started both afresh and from the saved density of a run without the coupling. The two ended 2 meV per Np atom apart, which is too close to rank. The values with the coupling are those of the start from the density, and the fresh start had a gap of 0.43 eV. These starts can't rule out a still lower state. Each run that read the density was on the DFT code, and its time includes a repeat of the run that saved it."]}}